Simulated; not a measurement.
{"formula": "SrY2Si3O10", "space_group": "P-1", "property": "point defect", "of": {"defect": "Si vacancy", "site": ["Si", "2i", 0.1726, 0.2272, 0.0412]}, "method": {"name": "HSE06 supercell at one k-point, with the atoms held where r²SCAN left them after a search in PBEsol, and corrected for its size", "program": "VASP 6.6.1, with our DFT code for the band gap and the permittivities, and pydefect 0.10.1 for the correction"}, "notes": ["Only the nearest neighbours are listed, so longer bonds may be left out.", "The remaining notes are on the crystal's structure and ground state.", "The gap in r²SCAN is typically 20 to 30% too narrow, by our tests."], "caution": "Some of these results are doubtful; see the notes after them.", "structure": {"cell": {"a": 6.763, "b": 6.901, "c": 9.281, "alpha": 72.31, "beta": 86.39, "gamma": 88.05}, "sites": [["Sr", "2i", 0.0977, 0.4057, 0.3179], ["Y", "2i", 0.3406, 0.237, 0.6903], ["Y", "2i", 0.3609, 0.7458, 0.9927], ["Si", "2i", 0.1651, 0.8583, 0.3319], ["Si", "2i", 0.1726, 0.2272, 0.0412], ["Si", "2i", 0.3791, 0.755, 0.6273], ["O", "2i", 0.0303, 0.2781, 0.618], ["O", "2i", 0.0329, 0.7088, 0.0371], ["O", "2i", 0.1153, 0.0855, 0.2195], ["O", "2i", 0.2397, 0.8859, 0.4883], ["O", "2i", 0.2698, 0.5445, 0.7169], ["O", "2i", 0.3184, 0.3994, 0.0656], ["O", "2i", 0.3226, 0.1029, 0.9546], ["O", "2i", 0.3308, 0.7427, 0.2506], ["O", "2i", 0.3862, 0.8945, 0.7404], ["O", "2i", 0.4116, 0.2929, 0.4482]], "relaxed_in": "r²SCAN", "starting_structure": "a measured one from the Crystallography Open Database"}, "values": {"host_band_gap_eV": 6.82, "stable_charges": [3, 2, 1, 0, -2, -4], "transition_levels": [{"charges": "+3/+2", "above_valence_band_eV": 0.17, "below_conduction_band_eV": 6.65}, {"charges": "+2/+1", "above_valence_band_eV": 0.85, "below_conduction_band_eV": 5.96}, {"charges": "+1/0", "above_valence_band_eV": 1.74, "below_conduction_band_eV": 5.07}, {"charges": "0/-2", "above_valence_band_eV": 2.66, "below_conduction_band_eV": 4.15}, {"charges": "-2/-4", "above_valence_band_eV": 3.72, "below_conduction_band_eV": 3.09}]}, "ground_state": {"method": "r²SCAN", "program": "our DFT code", "energy_above_hull_meV_per_atom": 0, "magnetic_order": "none"}, "notes_on_the_results": {"notes": ["Charges from +4 to −4 were calculated, in a supercell of 64 atoms whose images lie 9.5 Å apart. There, at one mean-value k-point, away from Γ, VASP relaxed 76 defect structures with PBEsol, and then, with r²SCAN, the best at each charge that the defect held. A relaxation stops, often at its first step in the second functional, once it is predicted to gain under 4 meV more in the first or 8 meV in the second, and that gain is counted. One that runs out of steps may have up to 50 meV left. The size correction (after Kumagai and Oba) uses a static permittivity of 8.7 to 11.2 by axis. Of three sites it is on the one that is lowest in PBEsol at a charge of −4. Its other charges were started only there, and on another site its levels may differ.", "VASP then ran HSE06 on nine of the defect's structures and on the perfect cell, with the atoms held. Those are the states that were stable in r²SCAN or might become so, and the hybrid hasn't tested any other charge. The valence-band top is the perfect cell's highest level, moved by r²SCAN's step from its k-point to the true top, and the gap of 6.8 eV is HSE06's by our DFT code.", "A hybrid can put a charge's structures and spins in another order than r²SCAN does, and tends to favour bonds between anions. So any other one that r²SCAN had relaxed was to be repeated too, if by r²SCAN's differences of energy it would come within 0.2 eV of being stable in HSE06, within 0.5 eV at a charge that HSE06 hadn't yet run, or within 0.8 eV where it has more such bonds than r²SCAN's choice. That added two runs, at a charge of +3 and +2. For the charge of +2, another structure lies 0.05 eV below the first one that HSE06 ran, and takes its place. r²SCAN had put it about as low as its own choice.", "As the Fermi level rises through the gap, the defect's charge goes from +3 to +2, then +1, then 0, then −2, then −4. (+3/+2) lies 0.17 eV above the valence-band top and 6.65 eV below the conduction-band bottom. (+2/+1) lies 0.85 eV above the valence-band top and 5.96 eV below the conduction-band bottom. (+1/0) lies 1.74 eV above the valence-band top and 5.07 eV below the conduction-band bottom. (0/−2) lies 2.66 eV above the valence-band top and 4.15 eV below the conduction-band bottom. It takes more than one electron at once (negative U), and there the charge −1 lies 0.21 eV higher. (−2/−4) lies 3.72 eV above the valence-band top and 3.09 eV below the conduction-band bottom. It takes more than one electron at once (negative U), and there the charge −3 lies 0.55 eV higher.", "Counting from the valence-band top, the study from r²SCAN's energies, in the same gap, has (+3/+2) at 0.51 eV; (+2/+1) at 0.57 eV; (+1/0) at 1.95 eV; (0/−2) at 2.63 eV; (−2/−4) at 3.64 eV.", "At a charge of −4, one O atom nearby moves 1.3 Å away from the site, and then has 1 Si at 1.80 Å, 1 Y at 2.20 Å and 1 Sr at 2.64 Å. At a charge of −2, one O atom nearby moves 2.0 Å, and then has 1 O at 1.47 Å. At a charge of 0, one O atom nearby moves 2.8 Å, into the empty site, and then has 1 O at 1.49 Å, while one other O atom moves 1.6 Å towards the site, and 3 atoms have between them formed 2 O–O bonds of 1.46 to 1.49 Å. At a charge of +1, with one unpaired electron and 72% of the atoms' spin on two O, one O atom nearby moves 2.7 Å, into the empty site, and then has 1 O at 1.41 Å, while one other O atom moves 1.6 Å towards the site, and 3 atoms have between them formed 2 O–O bonds of 1.39 to 1.41 Å. At a charge of +2, one O atom nearby moves 2.2 Å, into the empty site, and then has 2 O at 1.40 to 1.49 Å, while one other O atom moves 1.6 Å, and 4 atoms have between them formed 3 O–O bonds of 1.40 to 1.49 Å. At a charge of +3, with one unpaired electron and 79% of the atoms' spin on two O, one O atom nearby moves 1.5 Å, and then has 1 O at 1.34 Å, while one other O atom moves 1.3 Å towards the site, and 4 atoms have between them formed 2 O–O bonds of 1.25 to 1.34 Å.", "At a charge of −1, HSE06 leaves a force of 1.9 eV/Å, net of any in the perfect cell, on an atom of a localised state that misses being stable by 0.21 eV, so that state might gain up to some tenths of an eV by relaxing.", "At a charge of +1 and −4 at least one starting structure didn't settle, or rearranged the whole cell, and is left out. At a charge of −2 or above, the vacancy's holes can bond the anions around it in many ways. So further starting structures brought those anions together, or moved one towards the empty site. The most promising new structures, if any, were also relaxed in r²SCAN, and count where it finds them clearly lower. A still lower one isn't ruled out. That near the valence-band top, and at so high a charge, (+3/+2) may not lie in the gap at all, given the error of the correction for the cell's size.", "In the study in r²SCAN, the last hole at a charge of +3 and +2 is bound hardly more deeply, if at all, than one that traps itself in the perfect crystal, which gains 1.02 eV with its self-interaction avoided. So it may belong or pass to the host, and those charges may not be stable. HSE06 often makes so wide a gap too narrow, by a few tenths of an eV or, in the widest, by over 2 eV, so levels may lie further from one edge or both than is given, and one just inside the true gap may be missed."], "on_the_method": {"known_error": "This sort of defect wasn't checked systematically, but donors' levels deeper than 0.1 eV were 0.3 eV from measured ones on average, and anion vacancies' 0.5 eV."}}, "run_times": {"this_property": ["Our DFT code, r²SCAN single point (32 atoms, 24 k-points): 6 s on 16 vCPUs (AMD EPYC).", "Our DFT code, HSE06 single point with band energies (32 atoms, 18 k-points, bands at 1 k-point): 2.8 min on 16 vCPUs (AMD EPYC).", "Our DFT code, r²SCAN single point with band energies (32 atoms, 54 k-points, bands at 4 k-points): 13 s on 16 vCPUs (Intel Xeon).", "Our DFT code, r²SCAN DFPT Γ-point phonons, permittivity and Born charges with their ground state (32 atoms, 24 k-points, further k-points of its own for the field's response): 86 s on 16 vCPUs (AMD EPYC).", "pydefect, finite-size charge corrections, 92 runs: 2 to 5 s each on 4 vCPUs, summing to 4.2 min.", "Its runs, timed or not, include those on the perfect crystal, and the semilocal search for the defect's structures."]}}